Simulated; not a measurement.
{"formula": "Sc3RuRh2Ga3", "space_group": "P-62m", "property": "relaxed structure and formation energy", "method": {"name": "r²SCAN", "program": "dft", "known_error": "On alloys and other crystals with few anions or none in our tests, it missed measured formation enthalpies by 0.05 eV per atom and volumes by 1.5% on average. Its competing phases and elements may have used any of our builds. Put on one zero, their energies agreed within 0.13 meV per atom in nine of ten, but about one magnetic run in fifty ended in another state."}, "notes": ["A learned potential took the relaxation's first steps, and DFT finished it. No distortion of lower symmetry was looked for, except any that an order of spins or orbitals brings, so the crystal may be unstable against one.", "The hull is built from a list of measured and predicted phases of these elements, in the same method. Most of those were relaxed by a learned potential and then loosely by DFT, which in a few left the potential's cell as it was.", "In our tests the cohesive energies of 22 transition metals missed by 0.4 eV per atom on average, and a compound carries its elements' errors in proportion.", "The states at the Fermi level are averaged over about 0.1 eV.", "The formation energy is relative to hcp Sc (ferromagnetic in r²SCAN, unlike the real metal; the moments lower that metal by about 40 meV per Sc atom), hcp Ru, fcc Rh and α-Ga.", "Our list of phases has no other structure of this formula, so none was compared."], "values": {"formation_energy_eV_per_atom": -0.817, "energy_above_hull_meV_per_atom": 41, "cohesive_energy_eV_per_atom": 5.01, "band_gap_eV": 0.0, "states_at_fermi_level_per_eV_per_atom": 0.77, "unenhanced_sommerfeld_coefficient_mJ_per_K2_per_mol_of_atoms": 1.82, "density_g_per_cm3": 7.28, "volume_Å3_per_atom": 16.49, "magnetic_order": "none", "dimensions_of_bonding": 3, "is_polar": false, "nearest_neighbours_Å": {"Ru–Ga": 2.58, "Rh–Ga": 2.66, "Sc–Rh": 2.77}, "neighbours": {"Sc": "4 Rh at 2.77 Å, 1 Ru at 2.83 Å, 6 Ga (2 at 2.92 and 4 at 3.00 Å) and 2 Sc at 3.24 Å", "Ru": "6 Ga at 2.58 Å and 3 Sc at 2.83 Å", "Rh": "3 Ga at 2.66 Å, 6 Sc at 2.77 Å and 2 Rh at 3.24 Å", "Ga": "2 Ru at 2.58 Å, 2 Rh at 2.66 Å, 6 Sc (2 at 2.92 and 4 at 3.00 Å) and 2 Ga at 3.24 Å"}, "shortest_distances_of_other_pairs_Å": {"Ru–Ru": 3.24}, "lowest_mixture_of_other_formulas": [{"formula": "Sc2RuGa3", "space_group": "P6_3/mmc", "share_of_atoms": 0.485, "formation_energy_eV_per_atom": -0.709, "structure_is_by_analogy": true}, {"formula": "ScRh2Ga", "space_group": "Fm-3m", "share_of_atoms": 0.323, "formation_energy_eV_per_atom": -1.038, "structure_is_from": "the Materials Project"}, {"formula": "Sc4RuRh3", "space_group": "I4/mmm", "share_of_atoms": 0.162, "formation_energy_eV_per_atom": -0.98, "structure_is_by_analogy": true}, {"formula": "ScRuGa", "space_group": "P-62m", "share_of_atoms": 0.03, "formation_energy_eV_per_atom": -0.665, "structure_is_by_analogy": true}], "energy_above_that_mixture_meV_per_atom": 41}, "structure": {"cell": {"a": 7.268, "c": 3.244}, "sites": [["Sc", "3f", 0.3895, 0, 0], ["Ru", "1a", 0, 0, 0], ["Rh", "2d", "1/3", "2/3", 0.5], ["Ga", "3g", 0.724, 0, 0.5]], "relaxed_in": "r²SCAN", "before_relaxation": {"source": "a calculated one from the Open Quantum Materials Database", "space_group": "P-62m", "cell": {"a": 7.318, "c": 3.255}, "sites": [["Sc", "3f", 0.3848, 0, 0], ["Ru", "1a", 0, 0, 0], ["Rh", "2d", "1/3", "2/3", 0.5], ["Ga", "3g", 0.7198, 0, 0.5]]}}, "notes_on_the_results": {"notes": ["No lower state came from starting with parallel or opposed spins."]}, "run_times": {"relaxation_and_ground_state": ["The learned potential PET-MAD, first guess at the structure, which DFT may not use (9 atoms): 14 s on 4 vCPUs (AMD EPYC).", "r²SCAN single point, 11 runs: from 9 s (9 atoms, 300 k-points, light settings) to 37 s (18 atoms, 150 k-points, spin-polarised, light settings) on 4 vCPUs, summing to 3.8 min.", "r²SCAN single point (18 atoms, 198 k-points, spin-polarised, light settings): 28 s on 16 vCPUs (AMD EPYC).", "r²SCAN relaxation (9 atoms, 300 k-points, 6 steps): 37 s on 4 vCPUs (Intel Xeon).", "r²SCAN relaxation (9 atoms, 735 k-points, 5 steps): 12 s on 16 vCPUs (AMD EPYC).", "r²SCAN single point with band energies (9 atoms, 432 k-points, bands at 144 k-points): 12 s on 16 vCPUs (AMD EPYC).", "Together these used 32 vCPU-minutes."]}}